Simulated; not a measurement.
{"formula": "ZrTiN2", "space_group": "R-3m", "property": "optical response and colour of a metal", "method": {"name": "r²SCAN", "program": "dft", "known_error": "In our tests on 21 metals, its reflectance near 633 nm missed the measured one by 4 percentage points in the median, but by 19 to 28 in copper, TiN and AuAl₂, and in an earlier test by 38 in VN."}, "notes": ["The spectrum is that of independent particles, without local fields or spin–orbit coupling. The free electrons' damping isn't calculated, but taken as 0.1 eV. The transitions between bands are smeared by 0.1 eV, and their lifetimes, which would smooth peaks and dips, are left out.", "A reflectance is a flat surface's at normal incidence, and the colour is that of its mirror reflection in daylight. They and ε are means over polarisations. The film is free-standing and has that mean ε, and the sunlight is AM1.5G. The sphere is far smaller than the wavelength, and a value for a range is a mean over photon energy.", "The lowest plasmon is taken as the first energy at which ε₁ rises through zero with an ε₂ under 2, or under 5 if that zero is sharp. The strongest peak of energy loss can lie far higher. Over 8 eV ε₁ often grazes zero, so the plasmon can be many eV wide, and another zero could have counted. Its energy hasn't been tested against measurement."], "caution": "The crystal's structure or ground state is in some doubt; see the notes after the results.", "values": {"unscreened_plasma_energy_of_free_electrons_eV": 7.48, "least_unscreened_plasma_energy_over_polarisations_eV": 7.39, "polarisation_of_plasmon_and_onset": "none, as they are those of the mean ε", "lowest_plasmon_eV": 15.1, "interband_onset_eV": null, "reflectance_percent": {"450 nm": 42, "550 nm": 79, "633 nm": 87, "650 nm": 88}, "permittivity_at_633_nm": {"ε1": -11, "ε2": 2.9}, "interband_ε2": {"0.5 eV": 54, "0.75 eV": 13, "1 eV": 6.0, "1.25 eV": 4.1, "1.5 eV": 3.3, "2 eV": 2.1, "3 eV": 1.8, "5 eV": 5.9}, "plasmonic_quality_−ε1/ε2_at_633_nm": 3.8, "colour_CIELAB": {"L*": 91, "a*": -4, "b*": 32, "C*": 32}, "sunlight_absorbed_by_an_opaque_piece_percent": 20, "daylight_through_a_10_nm_film_percent": 67, "width_of_hyperbolic_range_eV": 0.0, "absorption_of_a_small_sphere_in_water_um2_per_um3": {"400 to 700 nm": 53, "700 to 1350 nm": 1.5}, "mean_interband_ε2_from_800_to_2500_nm": 11}, "structure": {"cell": {"a": 3.129, "c": 15.261}, "sites": [["Zr", "3a", 0, 0, 0], ["Ti", "3b", 0, 0, 0.5], ["N", "6c", 0, 0, 0.2445]], "relaxed_in": "r²SCAN", "starting_structure": "a calculated one from the Materials Project"}, "ground_state": {"method": "r²SCAN", "program": "dft", "energy_above_hull_meV_per_atom": 60, "magnetic_order": "none"}, "notes_on_the_results": {"notes": ["The free electrons' plasma energy is 7.48 eV (7.4 across c and 7.7 along c). The mean ε₁ first rises through zero at 2.97 eV, but with an ε₂ of 2.0 that is too damped to count as a plasmon. With such a loss a zero counts only if its width is under a fifth of its energy, and this one's width is 0.64 eV. The lowest zero that is sharp, or has little loss, is the plasmon at 15.10 eV. By axis, the lowest plasmons are: none under 8 eV (a zero at 2.95 eV is too damped) across c and 2.99 eV along c.", "Up to 8 eV, the mean ε₂ of the transitions between bands has a local peak of 8.9 at 6.1 eV. It is already over 1 at 0.3 eV, the lowest energy that is looked at, so no onset is given. A clear window, in which it stays under 1 just above the plasmon, is looked for only where the plasmon lies under 5 eV.", "At 633 nm, depending on the polarisation, it reflects 86% across c and 88% along c, a contrast of 2 points.", "Between 0.5 and 5 eV, a small sphere of it in water absorbs with its most prominent peak at 2.54 eV, where its cross-section for each volume is 120 μm² per μm³ and ε is −3.8 + 1.8i for the polarisation that absorbs most. The sphere's plasmon needs ε₁ near −3.5 and a small ε₂.", "The remaining notes are on the crystal's structure and ground state.", "Learned potentials relaxed some other structures of this formula and put them higher, and DFT didn't calculate them, so one may still be lower."]}, "run_times": {"this_property": ["r²SCAN single point with independent-particle optics (4 atoms, 1,372 k-points, 26 empty bands): 8.9 min on 4 vCPUs (AMD EPYC)."]}}